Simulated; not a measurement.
{"formula": "Ba2RhZn2", "space_group": "C2/m", "property": "relaxed structure and formation energy", "method": {"name": "r²SCAN", "program": "dft", "known_error": "On alloys and other crystals with few anions or none in our tests, it missed measured formation enthalpies by 0.05 eV per atom and volumes by 1.5% on average. Its competing phases and elements may have used any of our builds. Put on one zero, their energies agreed within 0.13 meV per atom in nine of ten, but about one magnetic run in fifty ended in another state."}, "notes": ["A learned potential took the relaxation's first steps, and DFT finished it. No distortion of lower symmetry was looked for, except any that an order of spins or orbitals brings, so the crystal may be unstable against one.", "The hull is built from a list of measured and predicted phases of these elements, in the same method. Most of those were relaxed by a learned potential and then loosely by DFT, which in a few left the potential's cell as it was.", "In our tests the cohesive energies of 22 transition metals missed by 0.4 eV per atom on average, and a compound carries its elements' errors in proportion.", "The states at the Fermi level are averaged over about 0.1 eV.", "A label such as Ba1 counts that element's sites, in the structure's order.", "The formation energy is relative to bcc Ba, fcc Rh and hcp Zn.", "Our list of phases has no other structure of this formula, so none was compared."], "structure": {"cell": {"a": 12.24, "b": 4.309, "c": 12.25, "beta": 113.42}, "sites": [["Ba", "4i", 0.0898, 0, 0.3849], ["Ba", "4i", 0.2977, 0, 0.8718], ["Rh", "4i", 0.4303, 0, 0.187], ["Zn", "4i", 0.0345, 0, 0.9052], ["Zn", "4i", 0.3712, 0, 0.3577]], "relaxed_in": "r²SCAN", "before_relaxation": {"source": "a calculated one from the Alexandria database", "space_group": "C2/m", "cell": {"a": 12.285, "b": 4.38, "c": 12.321, "beta": 113.88}, "sites": [["Ba", "4i", 0.0918, 0, 0.3848], ["Ba", "4i", 0.297, 0, 0.8706], ["Rh", "4i", 0.4321, 0, 0.1872], ["Zn", "4i", 0.0347, 0, 0.9066], ["Zn", "4i", 0.3744, 0, 0.3613]]}}, "values": {"formation_energy_eV_per_atom": -0.295, "energy_above_hull_meV_per_atom": 50, "cohesive_energy_eV_per_atom": 2.79, "band_gap_eV": 0.0, "states_at_fermi_level_per_eV_per_atom": 0.65, "unenhanced_sommerfeld_coefficient_mJ_per_K2_per_mol_of_atoms": 1.54, "density_g_per_cm3": 5.7, "volume_Å3_per_atom": 29.64, "magnetic_order": "none", "dimensions_of_bonding": 3, "is_polar": false, "nearest_neighbours_Å": {"Rh–Zn": 2.47, "Ba–Rh": 3.25}, "neighbours": {"Ba1": "2 Rh at 3.25 Å and 6 Zn at 3.26 to 3.69 Å", "Ba2": "4 Rh (2 at 3.37, 1 at 3.54 and 1 at 3.68 Å) and 7 Zn at 3.40 to 3.50 Å", "Rh": "3 Zn (1 at 2.47 and 2 at 2.55 Å) and 6 Ba at 3.25 to 3.68 Å", "Zn1": "2 Rh at 2.55 Å, 1 Zn at 2.77 Å and 6 Ba at 3.26 to 3.50 Å", "Zn2": "1 Rh at 2.47 Å, 7 Ba at 3.35 to 3.69 Å and 1 Zn at 3.65 Å"}, "lowest_mixture_of_other_formulas": [{"formula": "Ba2RhZn", "space_group": "P6_3/mmc", "share_of_atoms": 0.48, "formation_energy_eV_per_atom": -0.351, "structure_is_from": "OQMD"}, {"formula": "BaRhZn3", "space_group": "Imma", "share_of_atoms": 0.4, "formation_energy_eV_per_atom": -0.397, "structure_is_from": "OQMD"}, {"formula": "Ba2Zn", "space_group": "I4/mmm", "share_of_atoms": 0.12, "formation_energy_eV_per_atom": -0.149, "structure_is_from": "the Materials Project"}], "energy_above_that_mixture_meV_per_atom": 50}, "notes_on_the_results": {"notes": ["No lower state came from starting with parallel spins."]}, "run_times": {"relaxation_and_ground_state": ["The learned potential PET-MAD, first guess at the structure, which DFT may not use (10 atoms): 18 s on 4 vCPUs (AMD EPYC).", "r²SCAN single point, 2 runs (10 atoms): 12 s (135 k-points, light settings) and 19 s (36 k-points, spin-polarised) on 4 vCPUs (AMD EPYC).", "r²SCAN single point, 3 runs (10 atoms): from 12 s to 13 s (both of those: 135 k-points, spin-polarised, light settings) on 16 vCPUs (AMD EPYC), summing to 37 s.", "r²SCAN relaxation (10 atoms, 162 k-points, 6 steps): 16 s on 16 vCPUs (AMD EPYC).", "r²SCAN single point with band energies (10 atoms, 180 k-points, bands at 236 k-points): 15 s on 16 vCPUs (AMD EPYC).", "Together these used 21 vCPU-minutes."]}}